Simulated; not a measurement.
{"title": "Electromigration barriers: the Al vacancy on CuAl(110)", "crystal": {"formula": "CuAl", "structure": "space group C2/m", "space group": "C2/m (12)", "r²SCAN conventional cell's edges in Å, and its angles": [11.975, 4.066, 6.854, 90.0, 124.883, 90.0]}, "face": "An ideal cut, bare and relaxed, with no search for a reconstruction or segregation. It has Al outermost. Of this plane's 8 ideal cuts it's the lowest in r²SCAN, at the exact composition. Those cuts are all between whole layers. A face with only part of its top layer wasn't among them, and can be lower.", "method": "Plane-wave PAW DFT, in a periodic slab of 72 atoms, 8.6 Å thick, with its lowest layers held, about 15 Å of vacuum and a dipole correction, at the perfect crystal's lattice at 0 K, with no spin–orbit coupling or zero-point energy. The learned potential PET-MAD proposed the starting structures, and gives none of the values. Structures and vibrations are r²SCAN's, without spin, with 0.25 eV of Gaussian smearing and k-points about 0.21 Å⁻¹ apart. Energies are single points on an interpolated mesh that is twice as fine, extrapolated from 0.15 eV of smearing to none, each with a search for lower electronic and magnetic states at 0.30 Å⁻¹. PBEsol and RPBE take those structures, scaled to their own volumes of the crystal. The smooth cutoff's middle is 450 eV in r²SCAN and 360 eV in the others. The vibrations of form 2 and form 3 were run separately, in 10 minutes on an H100, and aren't among its listed runs.", "lab_check": "This method missed its lab check. The main method differed from 11 measured barriers of a metal's own adatom, on faces of Al, Cu, Ir, Rh and W, by 22% on average (9 too high), and gave no value for 1 more. Our limit for passing is 20%. Vacancies, formation energies and compounds' faces are unchecked.", "our_tests": "In r²SCAN, on pure metals, larger slabs moved 47 defects' easiest barriers on average by 5% of their mean size (0.29 eV at most, and 8 by over 10%), their formation energies by 10% (0.22 eV, and 22), and 39 activation energies by 4% (0.28 eV, and 7). Denser k-points moved barriers and activation energies by under 1% on average, and δD's prefactor by up to twofold. Compounds' faces weren't tested so. A search can miss a lower form or route. ", "about": "As this defect travels it carries 1 Al atom the other way. A migration barrier is the highest saddle of the lowest route found on which the defect advances without end, over the lowest form that has the same atoms, which needn't lie on that route. How much it carries depends on its number too, so the activation energy adds its formation energy, with atoms taken from or given to the bulk. That is an effective energy at 300 °C, with the chemical potentials that the bulk's single defects set at the exact composition. δD is its number per area in equilibrium, with its vibrations' entropy, times its diffusion coefficient and an atom's volume, on a terrace with no steps or thermal expansion. Neither δD nor the activation energy is given where it forms for under 0.15 eV in this slab, since a face with so cheap a defect wouldn't stay as it was cut. Rates are from classical harmonic transition-state theory, with the forms in equilibrium with each other, and are poor for barriers under about 0.15 eV. All methods use r²SCAN's vibrations of all the free atoms, in which any mode under 0.9 THz counts as that, but for a saddle's unstable one. Diffusion is that of a walk on the listed hops. A hop with no prefactor of its own takes that of r²SCAN's limiting one, and a form with no vibrations of its own takes the entropy of r²SCAN's lowest. The walk's count of parallel paths can be threefold off. The temperatures stand for a working chip, an accelerated test and the hottest step in making its wiring, at zero pressure. The current's force isn't calculated here. Lengths are in Å, volumes in Å³, charges in e and moments in μB. Bader charges are rough, and are left out where the program found their basins unstable.", "search": {"about": "The potential tried hops of near atoms of either element into an empty site, and of two in a chain where one alone fell back. The defect had to stay within about 5 Å across, with at most three further misplaced atoms or empty sites, and no deeper than 1.6 Å. That width left out its displaced neighbours. A second search, from another seed, went on from the first. It sought no saddle over 7 eV. r²SCAN screened the likely hops by single points, and refined the lowest routes by climbing-image elastic bands.", "on the potential": {"forms": 13, "elastic bands": 34}, "in r²SCAN": {"single points": 13, "relaxations": 4, "elastic bands": 1}}, "supercell": [[10.0351, 5.7622, 0.0], [-8.9345, 5.7622, 0.0], [0.0, 0.0, 24.0]], "top layers of the clean face, in r²SCAN": {"Al": {}, "Cu": {}}, "forms, with energies over each method's lowest": [{"form": 1, "energy, eV": {"r²SCAN": 0.0, "PBEsol": 0.0, "RPBE": 0.0}, "in r²SCAN": {"parts": [{"part": "Al vacancy", "site's depth under the top": 0.0, "neighbours": {"Al": "1 at 2.28, 1 at 2.53, 1 at 2.66", "Cu": "2 at 2.49, 1 at 2.60"}, "neighbours in the perfect cell": {"Cu": "1 at 2.52, 1 at 2.58, 1 at 2.61", "Al": "1 at 2.52, 1 at 2.63, 1 at 2.69"}}], "structure": {"elements, in order": "Al15Cu18Al23Cu15", "positions": [[-2.0235, 4.4222, 6.9492], [-5.118, 7.3804, 7.4096], [0.7221, 4.5763, 7.8699], [1.2535, 1.6865, 8.7025], [-3.862, 8.154, 9.8732], [4.2997, 4.4222, 6.9492], [1.2052, 7.3804, 7.4096], [7.0453, 4.5763, 7.8699], [-1.3578, 7.4487, 8.7025], [2.4612, 8.154, 9.8732], [1.6884, 10.1844, 6.9492], [-2.5067, 1.6182, 7.4096], [-5.6011, 4.5763, 7.8699], [4.9654, 7.4487, 8.7025], [-1.2507, 2.3918, 9.8732], [2.0353, 2.9115, 6.5], [-3.3369, 6.0871, 8.3192], [2.9393, 3.5149, 8.8793], [-1.3043, 4.9203, 9.2879], [-5.5479, 6.3256, 9.6964], [0.7283, 3.7534, 10.2566], [-0.576, 8.6737, 6.5], [2.9863, 6.0871, 8.3192], [0.328, 9.2771, 8.8793], [5.0189, 4.9203, 9.2879], [0.7753, 6.3256, 9.6964], [-1.883, 9.5156, 10.2566], [-4.2879, 2.9115, 6.5], [9.3095, 6.0871, 8.3192], [-3.3839, 3.5149, 8.8793], [-7.6275, 4.9203, 9.2879], [7.0985, 6.3256, 9.6964], [-5.5949, 3.7534, 10.2566], [3.0251, 5.2556, 10.7288], [2.5284, 2.4472, 11.1795], [-0.5892, 5.447, 11.6684], [0.0144, 2.5012, 12.3737], [3.8294, 3.189, 13.6438], [1.5426, 3.5302, 15.0416], [-0.3384, 1.8218, 14.9755], [0.3964, 11.0112, 10.7487], [-0.0604, 8.22, 11.1658], [5.758, 5.4357, 11.7044], [-2.6164, 8.2706, 12.2546], [1.1962, 8.9434, 13.6528], [1.3308, 6.1403, 14.5225], [-2.7853, 7.8189, 14.8187], [-4.8402, 6.1045, 14.5303], [-3.3019, 5.2666, 10.726], [6.2375, 8.1994, 11.1922], [-6.9032, 5.4489, 11.6985], [3.7186, 8.2987, 12.3753], [-2.507, 3.169, 13.6076], [7.7427, 5.969, 14.5132], [-4.7346, 3.5168, 15.0449], [3.3779, 7.6303, 14.9624], [-4.6399, 6.8991, 12.103], [1.666, 4.369, 12.5996], [1.0981, 11.4814, 13.1995], [2.0016, 1.4264, 13.6166], [-0.506, 4.4948, 13.9884], [1.7054, 6.8925, 12.0682], [-0.9087, 10.0311, 12.6941], [-2.6058, 5.755, 13.1701], [-0.636, 7.2431, 13.4823], [5.8563, 4.4605, 14.0046], [8.0188, 6.8825, 12.0921], [-4.6438, 4.3738, 12.5909], [3.6901, 5.7545, 13.1758], [5.6997, 7.1569, 13.6231], [-6.8107, 4.4969, 14.0314]]}}}, {"form": 2, "energy, eV": {"r²SCAN": 0.02, "PBEsol": 0.03, "RPBE": 0.06}, "in r²SCAN": {"parts": [{"part": "Al vacancy", "site's depth under the top": 0.0}, {"part": "Al on Cu's site", "site's depth under the top": 1.1}, {"part": "Cu on Al's site", "site's depth under the top": 1.5}], "the parts' distances from each other, from an antisite's lattice site": [2.52, 4.35, 2.43], "its vibrations' entropy over form 1's, in k": 0.4, "its share of these defects at 300 °C": 0.46}}, {"form": 3, "energy, eV": {"r²SCAN": 0.11, "PBEsol": 0.16, "RPBE": 0.04}, "in r²SCAN": {"parts": [{"part": "Al vacancy", "site's depth under the top": 0.0}, {"part": "Al on Cu's site", "site's depth under the top": 1.1}, {"part": "Cu on Al's site", "site's depth under the top": 0.1}], "the parts' distances from each other, from an antisite's lattice site": [2.52, 2.52, 2.79], "its vibrations' entropy over form 1's, in k": -0.2, "its share of these defects at 300 °C": 0.04}}, {"form": 4, "energy, eV": {"r²SCAN": 0.19, "PBEsol": 0.18}, "in r²SCAN": {"parts": [{"part": "Al vacancy", "site's depth under the top": 0.1}]}}], "hops, with energies likewise": [{"hop": 1, "from form": 1, "to form": 1, "moves": ["Al goes 2.51 Å, from Al's site to Al's site", "Al goes 2.44 Å, from Al's site to Al's site", "Al goes 2.27 Å, from Al's site to Al's site"], "saddle, eV": {"r²SCAN": 0.79, "PBEsol": 0.67, "RPBE": 0.69}, "r²SCAN Vineyard prefactor from form 1, THz": 46.0}], "directions": {"along [1-10]": {"note": "In r²SCAN the lowest routes run no nearer than 57° to this direction, and count by their component. To go straight that way takes a higher hop.", "the hops in one period of r²SCAN's route, each in some orientation and sense": [1], "limiting hop": {"r²SCAN": 1, "PBEsol": 1, "RPBE": 1}, "migration barrier, eV": {"r²SCAN": 0.79, "PBEsol": 0.67, "RPBE": 0.69, "spread": "0.12 eV, or 17% of their mean size"}, "activation energy, with its formation, eV": {"r²SCAN": 1.04, "PBEsol": 0.9, "RPBE": 0.91, "spread": "0.14 eV, or 15% of their mean size"}, "rates": {"r²SCAN unstable mode, i THz": 2.1, "r²SCAN Vineyard prefactor from form 1, in the fixed cell, THz": 46.0, "log10 of the passages over one such saddle each way, per second, over the number of defects in the lowest form": {"100 °C": {"r²SCAN": 3.0, "PBEsol": 4.6, "RPBE": 4.3, "spread": 1.6}, "300 °C": {"r²SCAN": 6.7, "PBEsol": 7.8, "RPBE": 7.6, "spread": 1.1}, "400 °C": {"r²SCAN": 7.8, "PBEsol": 8.7, "RPBE": 8.5, "spread": 0.9}}}, "log10 of the defect's own diffusion coefficient at 300 °C, in cm²/s": {"r²SCAN": -8.4, "PBEsol": -7.3, "RPBE": -7.5}, "log10 of δD, in cm³/s": {"100 °C": {"r²SCAN": -23.4, "PBEsol": -21.5, "RPBE": -21.6, "spread": 1.9}, "300 °C": {"r²SCAN": -18.5, "PBEsol": -17.2, "RPBE": -17.3, "spread": 1.3}, "400 °C": {"r²SCAN": -17.1, "PBEsol": -16.1, "RPBE": -16.1, "spread": 1.0}}, "limiting saddle, in r²SCAN": {"moving atoms": [{"element": "Al", "off the straight line": 0.21, "neighbours": {"Cu": "1 at 2.44, 1 at 2.50, 1 at 3.04, 1 at 3.11", "Al": "1 at 2.74, 1 at 2.80, 1 at 2.86"}}, {"element": "Al", "off the straight line": 0.09, "neighbours": {"Cu": "1 at 2.50, 1 at 2.70, 1 at 3.23", "Al": "1 at 2.74, 1 at 2.80, 1 at 2.87, 1 at 2.94"}}, {"element": "Al", "off the straight line": 0.04, "neighbours": {"Cu": "1 at 2.42, 1 at 2.47, 1 at 2.72", "Al": "1 at 2.79, 1 at 2.87, 1 at 2.99, 1 at 3.06"}}], "structure": {"elements, in order": "Al15Cu18Al23Cu15", "positions": [[-2.0235, 4.4222, 6.9492], [-5.118, 7.3804, 7.4096], [0.7221, 4.5763, 7.8699], [1.2535, 1.6865, 8.7025], [-3.862, 8.154, 9.8732], [4.2997, 4.4222, 6.9492], [1.2052, 7.3804, 7.4096], [7.0453, 4.5763, 7.8699], [-1.3578, 7.4487, 8.7025], [2.4612, 8.154, 9.8732], [1.6884, 10.1844, 6.9492], [-2.5067, 1.6182, 7.4096], [-5.6011, 4.5763, 7.8699], [4.9654, 7.4487, 8.7025], [-1.2507, 2.3918, 9.8732], [2.0353, 2.9115, 6.5], [-3.3369, 6.0871, 8.3192], [2.9393, 3.5149, 8.8793], [-1.3043, 4.9203, 9.2879], [-5.5479, 6.3256, 9.6964], [0.7283, 3.7534, 10.2566], [-0.576, 8.6737, 6.5], [2.9863, 6.0871, 8.3192], [0.328, 9.2771, 8.8793], [5.0189, 4.9203, 9.2879], [0.7753, 6.3256, 9.6964], [-1.883, 9.5156, 10.2566], [-4.2879, 2.9115, 6.5], [9.3095, 6.0871, 8.3192], [-3.3839, 3.5149, 8.8793], [-7.6275, 4.9203, 9.2879], [7.0985, 6.3256, 9.6964], [-5.5949, 3.7534, 10.2566], [3.0079, 5.2473, 10.7493], [2.5195, 2.445, 11.1852], [-0.5902, 5.49, 11.6482], [-0.0244, 2.466, 12.4211], [3.7351, 3.1739, 13.7215], [0.9447, 3.0666, 14.9633], [-1.2497, 1.2207, 14.782], [0.3997, 11.0611, 10.7147], [-0.05, 8.2363, 11.179], [5.7321, 5.4835, 11.6816], [-2.6256, 8.2837, 12.2852], [1.2505, 8.9092, 13.6813], [1.4264, 5.9936, 14.5604], [-2.7745, 7.9003, 14.9028], [-4.8239, 6.1336, 14.5585], [-3.2971, 5.2824, 10.7267], [6.2652, 8.2149, 11.1831], [-6.8963, 5.4123, 11.6714], [3.7497, 8.2559, 12.3769], [-2.5085, 3.3114, 13.5367], [8.0521, 4.2872, 14.9741], [-4.7199, 3.5099, 15.0575], [3.4423, 7.56, 14.9786], [-4.6429, 6.9002, 12.0841], [1.6461, 4.3119, 12.6488], [1.1314, 11.3882, 13.1249], [2.0352, 1.3609, 13.5457], [-0.539, 4.6861, 13.9557], [1.688, 6.879, 12.1126], [-0.9826, 10.1251, 12.5324], [-2.6105, 5.8545, 13.1805], [-0.5963, 7.2873, 13.5695], [5.7869, 4.4618, 13.9377], [7.9986, 6.8825, 12.1994], [-4.6363, 4.3888, 12.5952], [3.7017, 5.7241, 13.1968], [5.7761, 7.1735, 13.6225], [-6.7682, 4.4758, 14.0084]]}}}, "across [1-10]": {"note": "In r²SCAN the lowest routes run no nearer than 33° to this direction, and count by their component. To go straight that way takes a higher hop.", "the hops in one period of r²SCAN's route, each in some orientation and sense": [1], "limiting hop": {"r²SCAN": 1, "PBEsol": 1, "RPBE": 1}, "energies and rates": "the same as along [1-10]", "log10 of the defect's own diffusion coefficient at 300 °C, in cm²/s": {"r²SCAN": -8.1, "PBEsol": -7.0, "RPBE": -7.1}, "log10 of δD, in cm³/s": {"100 °C": {"r²SCAN": -23.0, "PBEsol": -21.1, "RPBE": -21.3, "spread": 1.9}, "300 °C": {"r²SCAN": -18.1, "PBEsol": -16.9, "RPBE": -17.0, "spread": 1.2}, "400 °C": {"r²SCAN": -16.7, "PBEsol": -15.7, "RPBE": -15.8, "spread": 1.0}}}}, "for reference, copper's vacancy on (111), calculated alike": {"migration barrier, eV": {"r²SCAN": 0.74, "PBEsol": 0.75, "RPBE": 0.63}, "activation energy, with its formation, eV": {"r²SCAN": 1.61, "PBEsol": 1.68, "RPBE": 1.35}}, "doubts": ["In r²SCAN the Cu vacancy on (110) forms for under 0.15 eV, so in equilibrium this face wouldn't stay as it was cut.", "Some of these results are doubtful; see the notes after them."], "notes_on_the_results": {"doubts": ["On the potential it also had a lower form that was too wide, deep or tangled to be followed.", "In r²SCAN the Al adatom on (110) forms for under 0.15 eV, so in equilibrium this face wouldn't stay as it was cut."]}, "run_times": ["r²SCAN relaxation of the crystal, and its stresses in each functional, in the DFT code (10 atoms): 344 s on 16 vCPUs (AMD EPYC).", "r²SCAN relaxation of the clean face in the DFT code (24 atoms): 620 s on 16 vCPUs (Intel Xeon).", "r²SCAN relaxation (72 atoms): 12 s on one H100.", "r²SCAN single point, with a search for lower electronic states, in the DFT code, 6 runs (71 to 72 atoms): 20 to 31 s each on one H100.", "PBEsol single point, with a search for lower electronic states, in the DFT code, 6 runs (71 to 72 atoms): 13 to 25 s each on one H100.", "RPBE single point, with a search for lower electronic states, in the DFT code, 6 runs (71 to 72 atoms): 13 to 15 s each on one H100.", "r²SCAN vibrations in the DFT code (72 atoms): 115 s on one H100.", "search for forms and paths on a learned potential, 2 runs (71 atoms): 550 to 755 s each on 16 vCPUs (AMD EPYC, Intel Xeon).", "r²SCAN single points on proposed structures in the DFT code, 3 runs (71 atoms): 10 to 27 s each on one H100.", "r²SCAN relaxation, 4 runs (71 atoms): 49 to 129 s each on 16 vCPUs (AMD EPYC, Intel Xeon).", "r²SCAN climbing-image elastic band in the DFT code (71 atoms): 26 s on one H100.", "r²SCAN vibrations, for some of the atoms, in the DFT code, 6 runs (71 atoms): 88 to 120 s each on one H100."]}